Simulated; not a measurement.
{"formula": "Y2AuZn3Al4", "space_group": "P-4m2", "property": "Mössbauer parameters", "of": {"nucleus": "197Au"}, "method": {"name": "r²SCAN", "program": "dft", "known_error": "Those of linear gold(I) were 11 to 38% too small, and those of square-planar gold(III) up to 1.9 mm/s off, most of all where the measured one is near zero."}, "notes": ["Spin–orbit coupling is left out, which can move the gradients at and beside Au. In our tests it moved some heavy elements' by next to nothing, and Bi's in Bi₂Se₃ by over half.", "The line was fitted to shifts from −1.47 to +2.45 mm/s, so one outside that range may be further off."], "values": {"sites": {"Au": {"isomer_shift_mm_per_s": null, "quadrupole_splitting_mm_per_s": -1.37, "Vzz_1e21_V_per_m2": -12.9, "asymmetry": 0, "Vzz_axis": "along c"}}}, "structure": {"cell": {"a": 4.152, "c": 10.75}, "sites": [["Y", "2g", 0, 0.5, 0.2511], ["Au", "1a", 0, 0, 0], ["Zn", "1b", 0.5, 0.5, 0], ["Zn", "2g", 0, 0.5, 0.6396], ["Al", "1c", 0.5, 0.5, 0.5], ["Al", "1d", 0, 0, 0.5], ["Al", "2g", 0, 0.5, 0.8647]], "relaxed_in": "r²SCAN", "starting_structure": "a calculated one from the Alexandria database"}, "ground_state": {"method": "r²SCAN", "program": "dft", "energy_above_hull_meV_per_atom": 38, "magnetic_order": "none"}, "notes_on_the_results": {"notes": ["The parameters are for atoms at rest. Velocities are for the γ ray of 77.3 keV. The splitting has the sign of eQVzz, for the ground level's tabulated quadrupole moment Q of +547 mb (Stone, IAEA, INDC(NDS)-0833, 2021).", "At Au the isomer shift comes out as +4.24 mm/s.", "By Löwdin's projections in the DFT code, Au's d orbitals hold 9.59 electrons, and dxy + dx²−y² − (dxz + dyz)/2 − dz² is +0.03, with z along the axis of Vzz. These counts move charge from anions to cations, so they compare only between sites with like neighbours, and to about 0.03 electron. A positive imbalance makes Vzz more positive, but uneven p orbitals, which aren't counted, often outweigh it.", "The isomer shift is against a source in Pt, from the density at the nucleus by a straight line that is fitted to the measured shifts of 12 sites. It misses those by nearly a fifth of their range, so the shift isn't given as a value."]}, "run_times": {"this_property": ["r²SCAN single point with electric field gradients (10 atoms, 2,250 k-points): 2.5 min on 4 vCPUs (Intel Xeon).", "r²SCAN single point with electric field gradients on a coarser k-mesh as a check (10 atoms, 968 k-points): 35 s on 4 vCPUs (Intel Xeon).", "r²SCAN single point (10 atoms, 486 k-points): 28 s on 4 vCPUs (AMD EPYC).", "Together these used 14 vCPU-minutes."]}}